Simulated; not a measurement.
{"formula": "Ni4ZnSb", "space_group": "C2/m", "property": "relaxed structure and formation energy", "method": {"name": "r²SCAN", "program": "dft", "known_error": "On alloys and other crystals with few anions or none in our tests, it missed measured formation enthalpies by 0.05 eV per atom and volumes by 1.5% on average. Its competing phases and elements may have used any of our builds. Put on one zero, their energies agreed within 0.13 meV per atom in nine of ten, but about one magnetic run in fifty ended in another state."}, "notes": ["A learned potential took the relaxation's first steps, and DFT finished it. No distortion of lower symmetry was looked for, except any that an order of spins or orbitals brings, so the crystal may be unstable against one.", "The values with spin–orbit coupling rest on a further run, with no atom moved. All the others leave it out.", "The hull is built from a list of measured and predicted phases of these elements, in the same method. Most of those were relaxed by a learned potential and then loosely by DFT, which in a few left the potential's cell as it was.", "In our tests the cohesive energies of 22 transition metals missed by 0.4 eV per atom on average, and a compound carries its elements' errors in proportion.", "The states at the Fermi level are averaged over about 0.1 eV.", "A label such as Ni1 counts that element's sites, in the structure's order.", "The formation energy is relative to ferromagnetic fcc Ni, hcp Zn and rhombohedral Sb.", "Our list of phases has no other structure of this formula, so none was compared."], "values": {"formation_energy_eV_per_atom": -0.057, "energy_above_hull_meV_per_atom": 112, "cohesive_energy_eV_per_atom": 3.83, "band_gap_eV": 0.0, "states_at_fermi_level_per_eV_per_atom": 0.62, "unenhanced_sommerfeld_coefficient_mJ_per_K2_per_mol_of_atoms": 1.46, "density_g_per_cm3": 9.44, "volume_Å3_per_atom": 12.37, "magnetic_order": "none", "formation_energy_with_spin_orbit_eV_per_atom": -0.055, "band_gap_with_spin_orbit_eV": 0.0, "states_at_fermi_level_with_spin_orbit_per_eV_per_atom": 0.62, "dimensions_of_bonding": 3, "is_polar": false, "nearest_neighbours_Å": {"Ni–Ni": 2.54, "Ni–Sb": 2.56, "Ni–Zn": 2.56}, "neighbours": {"Ni1": "7 Ni at 2.54 to 2.74 Å, 2 Sb at 2.57 Å and 3 Zn (2 at 2.58 and 1 at 2.59 Å) [cuboctahedron]", "Ni2": "7 Ni at 2.55 to 2.74 Å, 2 Zn at 2.56 Å and 3 Sb (2 at 2.56 and 1 at 2.63 Å) [cuboctahedron]", "Zn": "10 Ni (4 at 2.56, 4 at 2.58 and 2 at 2.59 Å) and 2 Sb at 2.74 Å [cuboctahedron]", "Sb": "10 Ni (4 at 2.56, 4 at 2.57 and 2 at 2.63 Å) and 2 Zn at 2.74 Å [cuboctahedron]"}, "lowest_mixture_of_other_formulas": [{"formula": "NiSb", "space_group": "P6_3/mmc", "share_of_atoms": 0.333, "formation_energy_eV_per_atom": -0.255, "structure_is_from": "the Materials Project"}, {"formula": "NiZn", "space_group": "P4/mmm", "share_of_atoms": 0.333, "formation_energy_eV_per_atom": -0.254, "structure_is_from": "the Materials Project"}, {"formula": "Ni", "share_of_atoms": 0.333}], "energy_above_that_mixture_meV_per_atom": 112}, "structure": {"cell": {"a": 4.409, "b": 7.856, "c": 4.399, "beta": 102.99}, "sites": [["Ni", "4g", 0, 0.33, 0], ["Ni", "4h", 0, 0.1658, 0.5], ["Zn", "2a", 0, 0, 0], ["Sb", "2d", 0, 0.5, 0.5]], "relaxed_in": "r²SCAN", "before_relaxation": {"source": "a calculated one from the Alexandria database", "space_group": "C2/m", "cell": {"a": 4.458, "b": 7.963, "c": 4.453, "beta": 102.87}, "sites": [["Ni", "4g", 0, 0.331, 0], ["Ni", "4h", 0, 0.166, 0.5], ["Zn", "2a", 0, 0, 0], ["Sb", "2d", 0, 0.5, 0.5]]}}, "notes_on_the_results": {"notes": ["No lower state came from starting with parallel or opposed spins."]}, "run_times": {"relaxation_and_ground_state": ["The learned potential PET-OMat, first guess at the structure, which DFT may not use (6 atoms): 10 s on 4 vCPUs (AMD EPYC).", "r²SCAN single point, 9 runs (6 atoms): from 10 s (432 k-points, light settings) to 34 s (432 k-points, spin-polarised, light settings) on 4 vCPUs (Intel Xeon), summing to 3.3 min.", "r²SCAN single point, 2 runs (12 atoms, 216 k-points, spin-polarised, light settings): 6 to 10 s each on 16 vCPUs (AMD EPYC).", "r²SCAN relaxation, 2 runs (6 atoms): 6 s (525 k-points, 6 steps) and 15 s (1,215 k-points, 5 steps) on 16 vCPUs.", "r²SCAN single point with band energies (6 atoms, 600 k-points, bands at 788 k-points): 14 s on 16 vCPUs (Intel Xeon).", "r²SCAN single point with density of states (6 atoms, 288 k-points, 2,304-point k-mesh for the density of states): 17 s on 16 vCPUs (Intel Xeon).", "r²SCAN+SOC single point with density of states (6 atoms, 288 k-points, 2,304-point k-mesh for the density of states): 19 s on 16 vCPUs (AMD EPYC).", "Together these used 37 vCPU-minutes."]}}